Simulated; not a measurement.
{"formula": "MgNi2Ge", "space_group": "Cmcm", "property": "electric field gradients and quadrupole couplings", "method": {"name": "r²SCAN", "program": "our DFT code", "known_error": "In our tests on 74 crystals, 83 quadrupole couplings of various elements lay typically 10% from the measured ones, and within 25% four times in five, though small ones can be far off."}, "notes": ["The gradients are for atoms at rest. Vzz is the tensor's principal value of largest size. A coupling is the size of eQVzz/h, for the isotope's tabulated quadrupole moment Q (Stone, IAEA, INDC(NDS)-0833, 2021).", "The gradient at Ni is less sure than the known error says. In our repeats of gradients over 0.3 × 10²¹ V/m² that passed our other checks, our DFT code's and VASP's sizes differed by over a quarter at 17 of 48 sites of Ni and 12 of 44 of Ir, against 4% of all others."], "caution": "Some of these results are doubtful; see the notes after them.", "values": {"sites": {"Mg": {"Vzz_1e21_V_per_m2": 0.93, "asymmetry": 0.35, "Vzz_axis": "along b (towards a neighbouring Ge)", "isotope": "25Mg", "quadrupole_coupling_size_MHz": 4.45, "highest_NQR_line_MHz": 1.3}, "Ni": {"Vzz_1e21_V_per_m2": -1.33, "asymmetry": 0.45, "isotope": "61Ni", "quadrupole_coupling_size_MHz": 5.21, "highest_NQR_line_MHz": 2.69}, "Ge": {"Vzz_1e21_V_per_m2": -7.2, "asymmetry": 0.71, "isotope": "73Ge", "quadrupole_coupling_size_MHz": 34.1, "highest_NQR_line_MHz": 5.45}}}, "structure": {"cell": {"a": 3.149, "b": 10.092, "c": 6.82}, "sites": [["Mg", "4c", 0, 0.0292, 0.25], ["Ni", "8f", 0, 0.3618, 0.0445], ["Ge", "4c", 0, 0.758, 0.25]], "relaxed_in": "r²SCAN", "starting_structure": "a calculated one from the Alexandria database"}, "ground_state": {"method": "r²SCAN", "program": "our DFT code", "energy_above_hull_meV_per_atom": 106, "magnetic_order": "none"}, "notes_on_the_results": {"notes": ["At Ni and Ge, a coarser mesh of k-points may change the gradient by up to a quarter, or by 0.04 × 10²¹ V/m² where it is small.", "The remaining notes are on the crystal's structure and ground state.", "Another structure of this formula, one built by analogy with a form of SrNi₂Ge, in space group P6_3/mmc, lies 48 meV per atom below the crystal."]}, "run_times": {"this_property": ["Our DFT code, r²SCAN single point with electric field gradients, 2 runs (8 atoms): 20 s (1,800 k-points) and 39 s (3,600 k-points) on 16 vCPUs (Intel Xeon)."]}}